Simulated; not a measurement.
{"material": "amorphous Ga₂O₃", "defect": "S in place of Ga", "method": "These results are calculated by density functional theory, in the hybrid HSE06 unless a key names another functional. The film is modelled by 6 periodic cells, with no surface, which were chosen from 8 for a low energy and a wide gap. First the learned potential PET-MAD-S 1.6 quenched them from the melt at about 50 K/ps, with springs to keep hot anions from pairing. r²SCAN then aged each by keeping whichever of over 100 local disturbances lowered it, and r²SCAN+rVV10 relaxed it to zero stress. Plain r²SCAN then relaxed its atoms once more. Each site is a random Ga atom of a cell. The film only relaxes about the defect, and isn't melted or annealed with it, so an impurity that was there during growth may be bonded otherwise. Our plane-wave PAW DFT code relaxed each charge at fixed volume and spin, first in r²SCAN (500 eV) from distorted starts and from the neighbouring charges' structures, and then in HSE06 (450 eV) from the best of those, at the k-point (¼, ¼, ¼), with Γ too for the band edges. Spin–orbit coupling and zero-point motion are left out. Charged cells have Kumagai and Oba's correction, and vertical levels that of Gake et al., both in our own code, with the film's dielectric constants from perturbation theory in r²SCAN, at Γ in one to three of its cells.", "known_error": "In our tests, mostly on vacancies, H and main-group guests in oxides and nitrides, a site's thermodynamic level in HSE06 moved by 0.05 eV in VASP at the same structures (root mean square), by 0.2 in a cell four times as large, and by 0.2 with 60% more starts, which moved a mean of six sites by 0.1. Most hardly moved, and a few by 1 eV or more. Those starts moved HSE06's vertical levels by 0.4 eV, and formation energies in both HSE06 and r²SCAN by 0.2, apart from two sites in Si₃N₄. Where we compared them, HSE06's gaps of such cells lay from about 1.5 eV under measured ones (SiO₂ and AlN) to about 1 over (Nb₂O₅), so whether a level near an edge is in a real film's gap isn't settled.", "check_against_measurements": "In HSE06, eleven vertical levels in amorphous oxides were 0.9 eV from measured absorption, photoemission and detrapping energies (root mean square), which misses our bar of 0.6, though an absorption also has the attraction that these leave out. The error in a change was 1.2 eV, against 2.1 for predicting none. HSE06's thermodynamic levels in two silicate glasses failed against redox potentials in melts: under 80% of pairs were in order, and changes were worse than predicting none. A melt compensates each charge and these cells don't, and the errors follow the defect's charge, by about 1 eV for each unit.", "definitions": "A level is the Fermi level at which two relaxed charges are equal in energy, whatever barrier lies between them. A vertical level keeps the atoms of its first charge, and has no attraction between electron and hole. Each method's edges are its own highest filled and lowest empty levels of the same cell with nothing added. They can be tail states, and they and the film's own traps can lie on the miscoordinated atoms that a fast quench leaves. U is the level at which a charge gains an electron less that at which it loses one. It is given only at sites where every carrier is on or beside the defect, and the spin on the S changes in both steps with no bond between anions made or broken, so its mean needn't be the difference of the mean levels. A carrier counts as spread if under about half of it lies in a sphere of 15 atoms' volume. So small a cell can't hold a shallow, hydrogen-like state. A state with no unpaired electron is spin-restricted. Each method has its own state of each charge, which is the lowest that it found, except that one with a spread carrier has to be 0.7 eV lower to count, and one with a carrier trapped elsewhere 0.5 eV. Charges that weren't tried can be lower, as the film itself can trap further carriers. A bond is any contact within 0.45 Å of the covalent radii's sum that no third atom bridges at over 80°. Formation energies have the Fermi level at the method's own valence edge, and exchange atoms with orthorhombic S₈ and α-Ga. They leave out what the glass itself gained, where undoing the defect shows a gain. If the S held all the change, its formal valence would be the charge plus 3. An atom's spin or share is that in its Voronoi cell.", "charges_tried": ["+3", "+2", "+1", "0"], "site": "3 of 6", "place_angstrom": [1.24, 3.4, 8.19], "bonds_of_the_Ga_that_was_there_in_r2scan": "O at 1.79, O at 1.82, O at 1.88, O at 1.93 Å", "the_host_cells_atoms_by_number_of_bonds_in_r2scan": {"Ga": {"4": 22, "5": 18, "6": 2}, "O": {"2": 3, "3": 56, "4": 4}}, "structure_before_relaxing_made_from_the_r2scan_host": {"lattice_angstrom": [[10.806, -0.07, -0.035], [-0.07, 10.583, -0.112], [-0.035, -0.112, 10.745]], "positions_angstrom": {"Ga1": [9.25, 9.66, 7.67], "Ga2": [9.23, 6.94, 7.1], "Ga3": [9.33, 4.71, 9.43], "Ga4": [7.07, 9.95, 10.01], "Ga5": [5.19, 6.93, 9.35], "Ga6": [2.98, 9.05, 2.95], "Ga7": [3.52, 6.32, 3.69], "Ga8": [4.7, 2.98, 5.58], "Ga9": [5.3, 7.41, 1.64], "Ga10": [4.58, 8.32, 5.96], "Ga11": [6.98, 2.64, 0.25], "Ga12": [6.96, 1.22, 7.16], "Ga13": [1.47, 4.55, 2.58], "Ga14": [0.19, 9.32, 2.29], "Ga15": [6.44, 6.15, 4.71], "Ga16": [2.56, 6.43, 0.53], "Ga17": [10.35, 1.29, 6.19], "Ga18": [8.07, 5.56, 0.99], "Ga19": [10.37, 1.89, 3.12], "Ga20": [6.03, 4.12, 8.46], "Ga21": [1.74, 10.31, -0.12], "Ga22": [2.32, 7.9, 8.3], "Ga23": [3.61, 5.46, 6.91], "Ga24": [7.68, 8.98, 5.11], "Ga25": [8.5, 3.92, 6.48], "Ga26": [1.06, 5.81, 5.72], "Ga27": [9.66, 6.29, 3.71], "Ga28": [7.96, 0.65, 2.39], "Ga29": [4.7, 3.48, 2.39], "Ga30": [4.65, 10.1, 8.8], "Ga31": [5.39, 0.29, 4.36], "Ga32": [8.11, 8.37, 2.28], "Ga33": [7.47, 3.68, 3.42], "Ga34": [2.36, 1.11, 4.75], "Ga35": [1.15, 9.05, 5.66], "Ga36": [2.24, 0.47, 7.78], "Ga37": [9.81, 0.41, 0.25], "Ga38": [1.0, 3.13, 0.18], "Ga39": [4.85, 0.37, 1.41], "Ga40": [10.54, 7.56, 10.1], "Ga41": [3.93, 2.06, 10.05], "O42": [7.3, 3.02, 7.6], "O43": [4.03, 2.16, 1.29], "O44": [7.8, 7.31, 4.15], "O45": [8.97, 5.25, 7.72], "O46": [2.43, 10.4, 5.97], "O47": [5.88, 9.41, 5.22], "O48": [7.6, 4.71, 5.08], "O49": [1.52, 7.55, 6.65], "O50": [6.42, -0.01, 8.35], "O51": [4.71, 4.01, 7.12], "O52": [0.65, 1.14, 10.65], "O53": [0.64, 2.98, 2.08], "O54": [6.47, 5.82, 8.82], "O55": [2.88, 5.59, 5.24], "O56": [3.67, 0.01, 10.57], "O57": [6.49, 3.72, 1.75], "O58": [2.41, 3.07, 9.69], "O59": [0.94, 1.73, 7.51], "O60": [1.57, 7.26, 9.98], "O61": [0.52, 1.32, 4.57], "O62": [8.13, 8.39, 6.76], "O63": [10.63, 9.95, 6.46], "O64": [3.3, 4.61, 2.74], "O65": [6.13, 0.89, 2.8], "O66": [9.85, 7.72, 2.46], "O67": [3.65, 0.28, 3.68], "O68": [5.66, 8.67, 9.78], "O69": [8.1, 9.8, 3.56], "O70": [9.49, 6.14, 10.61], "O71": [8.54, 1.73, 0.84], "O72": [4.73, 9.13, 1.98], "O73": [5.32, 6.62, 6.1], "O74": [4.41, 6.54, 0.26], "O75": [7.93, 4.1, 10.45], "O76": [6.15, 0.88, 0.12], "O77": [3.61, 6.48, 8.43], "O78": [10.01, 7.96, 8.4], "O79": [10.68, 3.52, 9.43], "O80": [7.88, 9.71, 0.99], "O81": [1.64, 4.89, 7.27], "O82": [8.57, 0.55, 6.6], "O83": [5.33, 6.34, 3.2], "O84": [2.98, 2.71, 5.21], "O85": [10.66, 9.24, 0.26], "O86": [1.43, 5.0, 0.78], "O87": [1.9, 9.82, 1.63], "O88": [10.09, 0.29, 2.22], "O89": [3.86, 1.15, 8.33], "O90": [1.13, 9.03, 3.87], "O91": [0.55, 5.44, 3.86], "O92": [7.11, 7.12, 1.27], "O93": [5.56, 3.56, 4.05], "O94": [5.72, 1.45, 5.79], "O95": [3.53, 8.1, 4.49], "O96": [8.68, 5.05, 2.66], "O97": [2.68, 7.2, 2.23], "O98": [8.57, 2.17, 3.53], "O99": [9.99, 3.09, 6.06], "O100": [3.92, 8.87, 7.59], "O101": [8.78, 10.36, 9.31], "O102": [1.69, 9.66, 8.81], "O103": [5.48, 3.07, 9.85], "O104": [10.1, 6.5, 5.55], "S105": [1.24, 3.4, 8.19]}}, "gap_in_hse06_ev": 3.79, "gap_in_r2scan_ev": 2.62, "levels": [{"charges": "+3/+2", "above_valence_edge_in_hse06_ev": 4.2, "below_conduction_edge_in_hse06_ev": -0.41, "above_valence_edge_in_r2scan_ev": 3.07, "notes_on_hse06": ["Here it lies above the conduction edge, so charge +2 is at best metastable."]}, {"charges": "+2/+1", "above_valence_edge_in_hse06_ev": 1.15, "below_conduction_edge_in_hse06_ev": 2.64, "above_valence_edge_in_r2scan_ev": 0.36}, {"charges": "+1/0", "above_valence_edge_in_hse06_ev": 3.87, "below_conduction_edge_in_hse06_ev": -0.08, "above_valence_edge_in_r2scan_ev": 2.91, "notes_on_hse06": ["Here it lies above the conduction edge, so charge 0 is at best metastable."]}, {"charges": "+3/+1", "above_valence_edge_in_hse06_ev": 2.67, "below_conduction_edge_in_hse06_ev": 1.12, "above_valence_edge_in_r2scan_ev": 1.72}], "vertical_levels": [{"from_charge": "+2", "to_charge": "+3", "above_valence_edge_in_hse06_ev": 0.04, "below_conduction_edge_in_hse06_ev": 3.75}, {"from_charge": "+2", "to_charge": "+1", "above_valence_edge_in_hse06_ev": 3.78, "below_conduction_edge_in_hse06_ev": 0.01}, {"from_charge": "0", "to_charge": "+1", "above_valence_edge_in_hse06_ev": 1.23, "below_conduction_edge_in_hse06_ev": 2.56}], "u_by_charge_in_hse06_ev": {"+2": -3.05, "+1": 2.72}, "states_in_hse06": [{"charge": "+3", "unpaired_electrons": 0, "lowest_of_the_charges_tried_at_fermi_levels": "below 2.67 eV", "formation_energy_in_r2scan_ev": -1.55, "correction_included_in_hse06_ev": 1.0, "bonds_of_the_added_S": "O at 1.46, O at 1.46, O at 1.47, O at 1.50 Å", "unpaired_electrons_tried_in_either_method": [0], "starts": {"HSE06": 1, "r²SCAN": 11}, "largest_force_ev_per_angstrom": 0.029, "relaxed_positions_of_atoms_that_moved_over_0.15_angstrom": {"Ga1": [9.51, 9.62, 7.89], "Ga4": [7.06, 10.03, 9.84], "Ga7": [3.49, 6.24, 3.82], "Ga8": [4.52, 2.99, 5.48], "Ga9": [5.35, 7.13, 1.75], "Ga10": [4.77, 8.46, 5.93], "Ga11": [7.09, 2.74, 0.21], "Ga12": [6.87, 1.22, 6.98], "Ga13": [1.48, 4.5, 2.73], "Ga15": [6.61, 6.29, 4.71], "Ga17": [10.07, 1.36, 6.1], "Ga18": [8.3, 5.59, 1.02], "Ga21": [1.97, 10.31, -0.07], "Ga23": [4.12, 5.72, 6.86], "Ga24": [7.85, 9.36, 5.14], "Ga30": [4.55, 10.02, 8.68], "Ga31": [5.28, 0.38, 4.28], "Ga35": [1.82, 8.83, 5.5], "Ga36": [1.88, 0.53, 7.9], "Ga37": [9.98, 0.54, 0.21], "Ga38": [1.73, 2.96, 0.54], "Ga39": [5.41, -0.28, 1.28], "Ga41": [4.37, 1.76, 10.16], "O43": [3.57, 2.62, 0.93], "O44": [7.91, 7.46, 4.19], "O46": [2.25, 10.51, 6.1], "O47": [5.98, 9.5, 5.09], "O51": [4.77, 4.04, 6.98], "O52": [0.94, 1.21, 10.62], "O53": [0.83, 2.86, 2.28], "O55": [2.9, 5.61, 5.48], "O56": [3.89, -0.16, 10.76], "O58": [2.2, 3.61, 9.39], "O59": [1.37, 2.42, 7.49], "O61": [0.35, 1.19, 4.63], "O62": [8.46, 8.59, 6.71], "O63": [10.72, 10.82, 7.29], "O64": [3.31, 4.59, 2.89], "O65": [6.04, 0.83, 2.68], "O67": [3.52, 0.15, 3.76], "O69": [8.21, 9.86, 3.43], "O70": [9.66, 6.09, 10.59], "O72": [4.8, 8.85, 2.14], "O73": [5.51, 6.78, 6.11], "O75": [8.11, 4.12, 10.49], "O76": [6.1, 1.01, 0.0], "O79": [10.65, 3.44, 8.99], "O80": [7.35, 9.7, 1.01], "O81": [1.21, 4.83, 7.54], "O82": [8.36, 0.51, 6.13], "O83": [5.32, 6.27, 3.39], "O84": [2.83, 2.73, 4.99], "O86": [1.54, 4.85, 0.88], "O87": [1.87, 9.63, 1.58], "O89": [3.61, 1.08, 8.57], "O91": [0.66, 5.58, 3.9], "O93": [5.51, 3.31, 3.94], "O94": [5.45, 1.41, 5.81], "O95": [3.43, 8.13, 4.68], "O102": [1.78, 9.58, 8.92], "O104": [10.06, 6.33, 5.58], "S105": [1.18, 3.6, 8.34]}}, {"charge": "+2", "unpaired_electrons": 1, "carriers": "on or beside the defect", "formation_energy_in_r2scan_ev": 1.52, "correction_included_in_hse06_ev": 0.42, "bonds_of_the_added_S": "O at 1.49, O at 1.53, O at 1.53, O at 2.04 Å", "atoms_with_most_spin": [{"atom": "O59", "spin": 0.35, "from_the_added_atom_angstrom": 2.0, "bonds": "Ga at 1.84, Ga at 1.95, S at 2.04 Å"}, {"atom": "S105", "spin": 0.33}, {"atom": "O81", "spin": 0.18, "from_the_added_atom_angstrom": 1.5, "bonds": "S at 1.53, Ga at 2.02 Å"}], "other_minima": [{"uncorrected_energy_over_this_in_hse06_ev": 0.22, "unpaired_electrons": 1}], "unpaired_electrons_tried_in_either_method": [1], "starts": {"HSE06": 2, "r²SCAN": 20}, "largest_force_ev_per_angstrom": 0.053, "relaxed_positions_of_atoms_that_moved_over_0.15_angstrom": {"Ga3": [9.29, 4.81, 9.33], "Ga4": [7.15, 10.06, 9.9], "Ga7": [3.48, 6.22, 3.82], "Ga9": [5.34, 7.12, 1.75], "Ga10": [4.65, 8.46, 5.88], "Ga11": [7.11, 2.76, 0.23], "Ga15": [6.56, 6.26, 4.7], "Ga18": [8.32, 5.65, 1.03], "Ga21": [1.92, 10.25, -0.06], "Ga23": [4.1, 5.72, 6.85], "Ga24": [7.78, 9.31, 5.19], "Ga37": [10.02, 0.56, 0.17], "Ga38": [1.71, 2.98, 0.45], "Ga39": [5.38, -0.29, 1.29], "Ga41": [4.4, 1.76, 10.18], "O43": [3.56, 2.66, 0.89], "O45": [8.82, 5.25, 7.63], "O47": [5.92, 9.5, 5.1], "O48": [7.46, 4.66, 5.03], "O51": [4.86, 4.08, 7.0], "O52": [0.96, 1.2, 10.68], "O53": [0.75, 2.95, 2.2], "O55": [2.88, 5.55, 5.49], "O56": [3.86, -0.17, 10.74], "O58": [2.08, 3.39, 9.17], "O59": [0.66, 1.59, 7.71], "O64": [3.23, 4.52, 2.96], "O65": [6.08, 0.8, 2.68], "O70": [9.65, 6.15, 10.56], "O71": [8.54, 1.65, 0.7], "O72": [4.79, 8.83, 2.13], "O73": [5.46, 6.78, 6.09], "O75": [8.1, 4.16, 10.53], "O79": [10.52, 3.47, 9.02], "O80": [7.45, 9.71, 1.03], "O81": [1.02, 4.96, 7.58], "O82": [8.42, 0.41, 6.37], "O83": [5.32, 6.14, 3.33], "O84": [2.85, 2.65, 5.4], "O86": [1.58, 4.86, 0.78], "O87": [1.9, 9.64, 1.64], "O89": [3.81, 1.1, 8.53], "O91": [0.62, 5.58, 3.9], "O93": [5.46, 3.26, 3.94], "O98": [8.54, 2.2, 3.38], "O99": [9.88, 2.98, 5.85], "O103": [5.64, 3.1, 9.8], "S105": [0.97, 3.55, 8.18]}}, {"charge": "+1", "unpaired_electrons": 0, "carriers": "on or beside the defect", "lowest_of_the_charges_tried_at_fermi_levels": "above 2.67 eV", "formation_energy_in_r2scan_ev": 1.88, "correction_included_in_hse06_ev": 0.1, "bonds_of_the_added_S": "O at 1.52, O at 1.53, O at 1.56 Å", "unpaired_electrons_tried_in_either_method": [0, 2], "starts": {"HSE06": 1, "r²SCAN": 34}, "largest_force_ev_per_angstrom": 0.019, "relaxed_positions_of_atoms_that_moved_over_0.15_angstrom": {"Ga1": [9.45, 9.75, 7.66], "Ga2": [9.15, 7.1, 7.08], "Ga4": [7.08, 10.05, 9.83], "Ga7": [3.49, 6.21, 3.84], "Ga8": [4.55, 2.95, 5.54], "Ga9": [5.31, 7.13, 1.75], "Ga10": [4.73, 8.45, 5.89], "Ga11": [7.1, 2.76, 0.23], "Ga15": [6.57, 6.27, 4.71], "Ga17": [10.15, 1.41, 6.15], "Ga18": [8.31, 5.66, 1.03], "Ga21": [1.96, 10.28, -0.04], "Ga23": [4.08, 5.69, 6.83], "Ga24": [8.03, 9.25, 5.27], "Ga25": [8.52, 4.07, 6.43], "Ga30": [4.54, 10.04, 8.69], "Ga34": [2.26, 0.99, 4.86], "Ga35": [0.94, 8.96, 5.6], "Ga36": [1.89, 0.46, 7.95], "Ga37": [9.98, 0.54, 0.16], "Ga38": [1.7, 3.01, 0.44], "Ga39": [5.42, -0.27, 1.28], "Ga41": [4.36, 1.78, 10.15], "O43": [3.55, 2.66, 0.9], "O44": [7.91, 7.42, 4.21], "O45": [8.83, 5.38, 7.72], "O46": [2.04, 10.36, 6.14], "O47": [6.04, 9.47, 5.14], "O48": [7.45, 4.67, 5.04], "O50": [6.29, 0.16, 8.35], "O51": [4.82, 4.05, 7.01], "O52": [0.95, 1.19, 10.65], "O53": [0.77, 2.91, 2.22], "O55": [2.86, 5.51, 5.49], "O56": [3.89, -0.12, 10.73], "O58": [2.13, 3.52, 9.33], "O59": [0.05, 0.73, 7.74], "O61": [0.39, 1.22, 4.64], "O62": [7.92, 8.46, 6.99], "O63": [9.99, 9.22, 5.86], "O64": [3.23, 4.51, 2.98], "O67": [3.58, 0.14, 3.87], "O70": [9.62, 6.19, 10.56], "O72": [4.8, 8.85, 2.13], "O73": [5.46, 6.73, 6.1], "O75": [8.11, 4.17, 10.53], "O76": [6.11, 1.03, 0.06], "O78": [10.13, 8.04, 8.35], "O79": [10.58, 3.47, 9.06], "O80": [7.39, 9.72, 1.03], "O81": [1.11, 4.95, 7.63], "O82": [8.46, 0.51, 6.41], "O83": [5.34, 6.14, 3.33], "O84": [2.82, 2.59, 5.41], "O86": [1.54, 4.89, 0.85], "O87": [1.94, 9.64, 1.63], "O89": [3.56, 1.11, 8.54], "O91": [0.61, 5.59, 3.92], "O93": [5.45, 3.29, 3.96], "O97": [2.76, 7.06, 2.3], "O102": [1.83, 9.55, 8.95], "O103": [5.62, 3.09, 9.78], "O104": [9.99, 6.32, 5.63], "S105": [1.07, 3.55, 8.23]}}, {"charge": "0", "unpaired_electrons": 1, "carriers": "on or beside the defect", "formation_energy_in_r2scan_ev": 4.8, "bonds_of_the_added_S": "O at 1.52, O at 1.55 Å", "atoms_with_most_spin": [{"atom": "S105", "spin": 0.61}, {"atom": "O81", "spin": 0.13, "from_the_added_atom_angstrom": 1.5, "bonds": "S at 1.52, Ga at 1.90 Å"}, {"atom": "O59", "spin": 0.13, "from_the_added_atom_angstrom": 1.6, "bonds": "S at 1.55, Ga at 1.90 Å"}], "unpaired_electrons_tried_in_either_method": [1], "starts": {"HSE06": 1, "r²SCAN": 21}, "largest_force_ev_per_angstrom": 0.007, "relaxed_positions_of_atoms_that_moved_over_0.15_angstrom": {"Ga1": [9.31, 9.49, 7.76], "Ga15": [6.56, 6.26, 4.66], "Ga17": [9.99, 1.14, 5.88], "Ga23": [4.17, 5.71, 6.84], "Ga24": [7.75, 9.19, 5.17], "Ga26": [1.12, 5.94, 5.65], "Ga36": [2.23, 0.65, 7.86], "Ga41": [3.93, 2.03, 10.23], "O43": [4.11, 2.04, 1.45], "O46": [2.31, 10.54, 6.05], "O54": [6.29, 5.78, 8.67], "O55": [2.97, 5.6, 5.44], "O58": [2.58, 3.16, 10.12], "O59": [1.19, 2.19, 7.46], "O63": [10.57, 10.13, 6.56], "O73": [5.48, 6.79, 6.07], "O79": [10.51, 3.35, 9.52], "O81": [0.78, 4.61, 6.96], "O82": [8.29, 0.34, 6.26], "O84": [2.93, 2.76, 5.07], "O86": [1.3, 5.21, 0.79], "O91": [0.67, 5.55, 3.82], "O94": [5.52, 1.4, 5.85], "O99": [9.7, 2.87, 5.91], "S105": [1.69, 3.64, 7.71]}}]}